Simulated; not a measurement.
{"formula": "SrLaCuTe3", "space_group": "Cmcm", "property": "spin–orbit splittings at the band edges", "method": {"name": "r²SCAN with spin–orbit coupling", "program": "dft", "known_error": "In our tests on 11 semiconductors with no atom heavier than tellurium, r²SCAN's split-off energies were typically 5% under the measured ones (in Carrier and Wei, arXiv:cond-mat/0403409), while its gaps are usually too narrow, and its spin splittings have had only one test against measurement (Sakano et al., arXiv:1205.3005)."}, "notes": ["The bands, and so the gap, were made self-consistent with spin–orbit coupling, with no atom moved.", "The crystal has an inversion, which with time reversal keeps every level twofold, so no band's spins are split.", "Coordinates of k are in the reciprocal axes of the conventional cell.", "The remaining notes are on the crystal's structure and ground state.", "r²SCAN+rVV10 puts Cu's and Ag's filled d levels too high, so such a compound's gap is typically 0.6 to 1.1 eV too narrow, and can close.", "With spin–orbit coupling a gap in r²SCAN+rVV10 is usually too narrow, so it needn't be nearer the real one than the gap without."], "values": {"r²SCAN_gap_without_the_coupling_eV": 1.09, "r²SCAN_gap_with_the_coupling_eV": 0.93, "valence_top_at": "Γ", "conduction_bottom_at": "zone-boundary point k = (0, 1, 0)", "valence_spin_splitting_meV": 0, "valence_spin_splitting_coefficient_α_eV_Å": 0, "conduction_spin_splitting_meV": 0, "conduction_spin_splitting_coefficient_α_eV_Å": 0}, "structure": {"cell": {"a": 4.43, "b": 14.425, "c": 11.858}, "sites": [["Sr", "4c", 0, 0.2481, 0.25], ["La", "4a", 0, 0, 0], ["Cu", "4c", 0, 0.5302, 0.25], ["Te", "4c", 0, 0.9219, 0.25], ["Te", "8f", 0, 0.3545, 0.5773]], "relaxed_in": "r²SCAN+rVV10", "starting_structure": "a calculated one from the Open Quantum Materials Database"}, "ground_state": {"method": "r²SCAN+rVV10", "program": "dft", "energy_above_hull_meV_per_atom": 39, "magnetic_order": "none"}, "notes_on_the_results": {"notes": ["Without the coupling, the valence edge at Γ has three levels within 36 meV. With it, the second pair of levels there lies 9.3 meV lower than the first, and the third 482 meV lower. The closest fit to one threefold level has a split-off energy of 477 meV. That doesn't count as a value, since without the coupling another level lies 553 meV lower, and the coupling here may be strong enough to mingle the two.", "Without the coupling, the conduction edge isn't a threefold level that lies clear of the other bands, so it gets no split-off energy."]}, "run_times": {"this_property": ["r²SCAN single point, 2 runs (12 atoms): 15 s (24 k-points) and 27 s (120 k-points) on 4 vCPUs (AMD EPYC).", "r²SCAN single point with band energies (12 atoms, 24 k-points, bands at 56 k-points): 10 s on 16 vCPUs (AMD EPYC).", "r²SCAN single point with band energies, 2 runs (12 atoms, 24 k-points): 18 s (bands at 16 k-points) and 21 s (bands at 8 k-points) on 4 vCPUs (AMD EPYC).", "r²SCAN+SOC single point with band energies (12 atoms, 24 k-points, with a search for the band edges over many further k-points): 36 s on 16 vCPUs (AMD EPYC).", "Together these used 18 vCPU-minutes."]}}